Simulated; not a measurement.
{"formula": "CaMg14NiO16", "space_group": "P4/mmm", "property": "effective masses", "method": {"name": "r²SCAN+U without spin–orbit coupling or phonons, as the bare bands' conductivity masses, averaged over each edge's carriers at 300 K", "program": "The DFT code and BoltzTraP2 26.3.1"}, "notes": ["A carrier's mass is the harmonic mean over directions.", "The distance to the next band is the least at one k-point, among the states within 0.1 eV of the edge.", "The masses are averaged over magnetic domains.", "The moments are held in their order, which a real crystal may have lost at 300 K. Another order, even of nearly the same energy, can halve or double a heavy mass.", "Values are capped at 50 mₑ. A heavier mass is only rough, and the interpolation's noise can make it far too light.", "The calculated cell is nearly 32 copies of a smaller one. That folds the bands, so the next band can be the same one, brought from another wavevector.", "These masses can depend strongly on the U, and with the same U two codes differed by a quarter in one of our tests. Real carriers in such a crystal may hop as small polarons, which are left out.", "The remaining notes are on the crystal's structure and ground state.", "In our tests on oxides of divalent Mn or Ni, the gap in r²SCAN with a U was mostly too narrow, by up to 1.8 eV.", "r²SCAN+U can choose the wrong magnetic order, or give one to a crystal that really has none."], "caution": "Some of these results are doubtful; see the notes after them.", "values": {"electron_mass_mₑ": "over 50", "electron_masses_by_direction_mₑ": {"in the ab plane": "over 50", "along c": "over 50"}, "electron_density_of_states_mass_mₑ": 17, "effective_density_of_conduction_states_at_300_K_per_cm3": 1.8e+21, "distance_to_the_next_conduction_band_of_its_spin_eV": 0.1, "hole_mass_mₑ": 9.5, "hole_masses_by_direction_mₑ": {"in the ab plane": 7.3, "along c": 23}, "hole_density_of_states_mass_mₑ": 6.3, "effective_density_of_valence_states_at_300_K_per_cm3": 4e+20, "distance_to_the_next_valence_band_of_its_spin_eV": 0.11}, "structure": {"cell": {"a": 8.487, "c": 4.268}, "sites": [["Ca", "1a", 0, 0, 0], ["Mg", "2f", 0, 0.5, 0], ["Mg", "4j", 0.254, 0.254, 0], ["Mg", "4m", 0.256, 0, 0.5], ["Mg", "4o", 0.2519, 0.5, 0.5], ["Ni", "1c", 0.5, 0.5, 0], ["O", "1b", 0, 0, 0.5], ["O", "1d", 0.5, 0.5, 0.5], ["O", "2e", 0, 0.5, 0.5], ["O", "4k", 0.2505, 0.2505, 0.5], ["O", "4l", 0.264, 0, 0], ["O", "4n", 0.2517, 0.5, 0]], "relaxed_in": "r²SCAN+U (U = 2.4 eV on Ni)", "starting_structure": "a calculated one from the Alexandria database"}, "ground_state": {"method": "r²SCAN+U", "program": "dft", "energy_above_hull_meV_per_atom": 38, "magnetic_order": "antiferromagnetic"}, "notes_on_the_results": {"notes": ["Electrons: 430 mₑ in the ab plane and 61 along c, with a harmonic mean of 140. Their density-of-states mass, with all bands and valleys, is 17.5 mₑ. At the edge's own wavevector, the next band of its spin lies 0.13 eV higher. Among the states within 0.1 eV of the edge, that vertical distance falls to about 0.10 eV."], "on_the_method": {"known_error": "We have no test on magnets or on bands as narrow as its electrons' and holes', whose masses depend strongly on the functional and the U, and whose real carriers often hop as small polarons."}}, "run_times": {"this_property": ["r²SCAN+U single point with band energies, 7 runs (64 atoms, 72 k-points, spin-polarised): from 60 s (bands at 1 k-point) to 5.6 min (bands at 160 k-points) on 16 vCPUs, summing to 25 min.", "BoltzTraP2, band interpolation and Boltzmann transport (64 atoms, 12 bands, 137 irreducible k-points): 3 s on 4 vCPUs (Intel Xeon).", "Together these used 6.6 vCPU-hours."]}}